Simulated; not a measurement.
{"series": "A molecule breaks one of a surface atom's bonds (the etchant: H₂O; the proton's relay: H₂O; the surface: 4H-SiC(0001), with one H on each top Si atom; the site: 1; the atom's end groups at first: (OH); the kind of bond: one to the solid; the earlier steps' gas: H₂O)", "what_changes": "the number of earlier steps on that atom", "about": "These values are gathered from the members' own records, and the series may have further members that aren't given here. A pair of members is compared in the methods that have both. The methods disagree on it if two put it in opposite orders, each by more than any stated margin, and it's otherwise too close to tell if one is within that margin. Signs are counted likewise. A percentage is null where the mean size is within the margin. Agreement between methods doesn't show that they're right.", "quantities": [{"quantity": "the barrier from the lowest earlier minimum on the surface to the saddle, in eV"}, {"quantity": "the largest rise on the whole way from the reactants to the products, any desorption included, in eV"}, {"quantity": "the saddle's energy from the gas, in eV"}, {"quantity": "the adsorption energy, in eV", "methods_and_checks": ["Plane-wave PAW DFT on slabs in VASP 6.6.1, with no zero-point terms. A learned potential proposed the structures, r²SCAN+rVV10 converged them, and any other method is a single point on those. Where 17 saddles from the same search were set against experiments, mostly for small molecules on silicon and metals, r²SCAN+rVV10's energy from the gas was off by 0.38 eV on average (70% of their mean size), and too low in 16. Against seven measured activation energies of eliminations from silanes, halodisilanes and germanes in the gas, r²SCAN+rVV10 with zero-point terms was off by 0.18 eV on average (8%), and missed our mark on the changes between like reactions (0.28 eV off, or about 100% of their mean size). On those molecules ωB97M-V (7%) and CCSD(T) (5%) met our marks. The highest step of one atom's removal didn't predict the measured activation energies of eight whole etches of Si and SiO₂, and missed our mark. Three of those, all by halogens or their atoms, had a stage for which no path to a stable product was found, and the other five were off by 0.8 eV on average (about 80%). These checks, and any counts of repeated searches, are from calculations in our DFT code, another code. The quickest 26 of 28 steps that were searched afresh in both codes had the same sort of outcome, though in one a search found only a part of the path. Their r²SCAN+rVV10 barriers and other energies differed by a mean 0.018 eV (under 2%), and by at most 0.05 eV but for two reaction energies (0.13 and 0.28 eV), whose searches probably found different products. The other 2 weren't compared. RPBE has no dispersion term, so can put a state that dispersion binds, as it does a large adsorbed molecule, far too high. The methods' agreement is therefore also counted without it."], "agreement": {"margin": 0.03, "all methods but RPBE": {"on_each_pair's_order": {"agree": 3, "disagree": 0}}, "all methods": {"on_each_pair's_order": {"agree": 3, "disagree": 0}}, "HSE06-D3(BJ) against r²SCAN+rVV10": {"on_each_pair's_order": {"agree": 3, "disagree": 0}, "mean_difference": 0.06, "mean_absolute_difference_as_percent_of_the_mean_size": 5.8}, "rev-vdW-DF2 against r²SCAN+rVV10": {"on_each_pair's_order": {"agree": 3, "disagree": 0}, "mean_difference": 0.0667, "mean_absolute_difference_as_percent_of_the_mean_size": 6.4}, "RPBE against r²SCAN+rVV10": {"on_each_pair's_order": {"agree": 3, "disagree": 0}, "mean_difference": 0.61, "mean_absolute_difference_as_percent_of_the_mean_size": 58.5}}}, {"quantity": "the reaction energy, in eV", "methods_and_checks": ["Plane-wave PAW DFT on slabs in VASP 6.6.1, with no zero-point terms. A learned potential proposed the structures, r²SCAN+rVV10 converged them, and any other method is a single point on those. Where 17 saddles from the same search were set against experiments, mostly for small molecules on silicon and metals, r²SCAN+rVV10's energy from the gas was off by 0.38 eV on average (70% of their mean size), and too low in 16. Against seven measured activation energies of eliminations from silanes, halodisilanes and germanes in the gas, r²SCAN+rVV10 with zero-point terms was off by 0.18 eV on average (8%), and missed our mark on the changes between like reactions (0.28 eV off, or about 100% of their mean size). On those molecules ωB97M-V (7%) and CCSD(T) (5%) met our marks. The highest step of one atom's removal didn't predict the measured activation energies of eight whole etches of Si and SiO₂, and missed our mark. Three of those, all by halogens or their atoms, had a stage for which no path to a stable product was found, and the other five were off by 0.8 eV on average (about 80%). These checks, and any counts of repeated searches, are from calculations in our DFT code, another code. The quickest 26 of 28 steps that were searched afresh in both codes had the same sort of outcome, though in one a search found only a part of the path. Their r²SCAN+rVV10 barriers and other energies differed by a mean 0.018 eV (under 2%), and by at most 0.05 eV but for two reaction energies (0.13 and 0.28 eV), whose searches probably found different products. The other 2 weren't compared. RPBE has no dispersion term, so can put a state that dispersion binds, as it does a large adsorbed molecule, far too high. The methods' agreement is therefore also counted without it."], "agreement": {"margin": 0.03, "all methods but RPBE": {"on_each_pair's_order": {"agree": 3, "disagree": 0}}, "all methods": {"on_each_pair's_order": {"agree": 3, "disagree": 0}}, "HSE06-D3(BJ) against r²SCAN+rVV10": {"on_each_pair's_order": {"agree": 3, "disagree": 0}, "mean_difference": 0.167, "mean_absolute_difference_as_percent_of_the_mean_size": 10.4}, "rev-vdW-DF2 against r²SCAN+rVV10": {"on_each_pair's_order": {"agree": 3, "disagree": 0}, "mean_difference": 0.13, "mean_absolute_difference_as_percent_of_the_mean_size": 8.1}, "RPBE against r²SCAN+rVV10": {"on_each_pair's_order": {"agree": 3, "disagree": 0}, "mean_difference": 0.153, "mean_absolute_difference_as_percent_of_the_mean_size": 42.1}}}]}